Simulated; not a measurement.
{"formula": "CsVO2(SeO3)", "space_group": "P2_1", "property": "relaxed structure and formation energy", "method": {"name": "r²SCAN", "program": "dft", "known_error": "On oxides and halides in our tests, it missed measured formation enthalpies by 0.07 eV per atom and volumes by 1% on average. Its competing phases and elements may have used any of our builds. Put on one zero, their energies agreed within 0.13 meV per atom in nine of ten, but about one magnetic run in fifty ended in another state."}, "notes": ["A learned potential took the relaxation's first steps, and DFT finished it. No distortion of lower symmetry was looked for, except any that an order of spins or orbitals brings, so the crystal may be unstable against one.", "The hull is built from a list of measured and predicted phases of these elements, in the same method. Most of those were relaxed by a learned potential and then loosely by DFT, which in a few left the potential's cell as it was.", "In our tests the cohesive energies of 22 transition metals missed by 0.4 eV per atom on average, and a compound carries its elements' errors in proportion.", "A label such as Cs1 counts that element's sites, in the structure's order.", "The formation energy is relative to bcc Cs, bcc V, trigonal Se and O₂ molecules.", "Our list of phases has no other structure of this formula, so none was compared.", "In a chromate or an alkali metal's vanadate, the gap in r²SCAN can be too wide, as four were by 15 to 23% in our tests."], "values": {"formation_energy_eV_per_atom": -1.899, "energy_above_hull_meV_per_atom": 0, "cohesive_energy_eV_per_atom": 4.66, "band_gap_eV": 3.36, "gap_is_direct": false, "least_direct_gap_eV": 3.39, "density_g_per_cm3": 3.83, "volume_Å3_per_atom": 18.56, "magnetic_order": "none", "dimensions_of_bonding": 3, "is_polar": true, "nearest_neighbours_Å": {"V–O": 1.62, "Se–O": 1.69, "Cs–O": 3.05}, "neighbours": {"Cs1": "9 O at 3.08 to 3.34 Å [1 more O at 3.77 Å]", "Cs2": "10 O at 3.05 to 3.76 Å [3 more O at 4.30 to 4.40 Å]", "V1 and V2": "5 O (2 at 1.62 to 1.65 and 3 at 1.95 to 2.06 Å, the nearest two 107 to 109° apart)", "Se1 and Se2": "3 O at 1.69 to 1.73 Å [SeO₃ trigonal pyramid]", "O1": "1 Se at 1.71 Å, 1 V at 2.00 Å (Se–O–V 115°) and 1 Cs at 3.17 Å", "O2": "1 Se at 1.70 Å, 1 V at 1.99 Å (Se–O–V 129°) and 2 Cs at 3.15 and 3.76 Å", "O3 and O9": "1 V at 1.62 Å and 3 Cs at 3.08 to 3.39 Å", "O4, O5 and O7": "1 Se at 1.69 to 1.73 Å, 1 V at 1.96 to 2.06 Å (Se–O–V 117 to 130°) and 2 Cs at 3.17 to 3.52 Å", "O6": "1 V at 1.64 Å and 2 Cs at 3.15 and 3.19 Å", "O8": "1 V at 1.65 Å and 2 Cs at 3.05 and 3.46 Å", "O10": "1 Se at 1.73 Å and 1 V at 1.95 Å (Se–O–V 115°)"}, "shortest_distances_of_other_pairs_Å": {"Cs–V": 3.8, "Cs–Se": 3.97}, "lowest_mixture_of_other_formulas": [{"formula": "CsV3O6(SeO3)2", "space_group": "P6_3", "share_of_atoms": 0.482, "formation_energy_eV_per_atom": -1.959, "structure_is_from": "the Materials Project"}, {"formula": "Cs2Se2O5", "space_group": "Pbca", "share_of_atoms": 0.321, "formation_energy_eV_per_atom": -1.366, "structure_is_by_analogy": true}, {"formula": "Cs3V5O14", "space_group": "P31m", "share_of_atoms": 0.196, "formation_energy_eV_per_atom": -2.556, "structure_is_by_analogy": true}], "energy_above_that_mixture_meV_per_atom": -14}, "structure": {"cell": {"a": 7.916, "b": 7.909, "c": 9.495, "beta": 92.67}, "sites": [["Cs", "2a", 0.0924, 0, 0.1338], ["Cs", "2a", 0.3779, 0.2345, 0.6089], ["V", "2a", 0.0802, 0.5425, 0.2691], ["V", "2a", 0.4291, 0.6758, 0.7643], ["Se", "2a", 0.1191, 0.7435, 0.5533], ["Se", "2a", 0.3823, 0.4643, 0.0715], ["O", "2a", 0.0043, 0.1035, 0.5428], ["O", "2a", 0.0282, 0.3092, 0.334], ["O", "2a", 0.0668, 0.1341, 0.8275], ["O", "2a", 0.1872, 0.4048, 0.1267], ["O", "2a", 0.2233, 0.5982, 0.6616], ["O", "2a", 0.2422, 0.6715, 0.2896], ["O", "2a", 0.3301, 0.5034, 0.9002], ["O", "2a", 0.4189, 0.8626, 0.6876], ["O", "2a", 0.4224, 0.0715, 0.3083], ["O", "2a", 0.4727, 0.2658, 0.0587]], "relaxed_in": "r²SCAN", "before_relaxation": {"source": "a calculated one from the Materials Project", "space_group": "P2_1", "cell": {"a": 7.896, "b": 7.908, "c": 9.477, "beta": 92.61}, "sites": [["Cs", "2a", 0.093, 0, 0.1344], ["Cs", "2a", 0.3785, 0.2347, 0.6096], ["V", "2a", 0.0793, 0.542, 0.2685], ["V", "2a", 0.4286, 0.6743, 0.7645], ["Se", "2a", 0.1207, 0.7441, 0.552], ["Se", "2a", 0.3832, 0.4627, 0.0709], ["O", "2a", 0.0058, 0.1049, 0.5438], ["O", "2a", 0.0264, 0.3101, 0.3334], ["O", "2a", 0.0683, 0.1357, 0.8297], ["O", "2a", 0.1868, 0.4035, 0.1259], ["O", "2a", 0.2237, 0.5964, 0.6599], ["O", "2a", 0.2444, 0.6708, 0.29], ["O", "2a", 0.3302, 0.5014, 0.8985], ["O", "2a", 0.4157, 0.8643, 0.6893], ["O", "2a", 0.4198, 0.072, 0.3104], ["O", "2a", 0.4729, 0.2632, 0.0574]]}}, "notes_on_the_results": {"notes": ["Through its 5 O, each V shares corners with 3 Se. Through its 3 O, each Se shares corners with 3 V. That count leaves out Cs.", "The relaxed crystal is itself among the listed phases, one from the Materials Project, and the Materials Project or the COD lists a sample in its space group.", "No moments survive from a start with parallel spins.", "The band gap is indirect, from the zone-boundary point k = (0.5, 0, −0.5) to the zone-boundary point k = (0.5, 0, 0). The least direct gap lies at a point near k = (0.5, 0, −0.22). Here k is in the reciprocal axes of the conventional cell."]}, "run_times": {"relaxation_and_ground_state": ["The learned potential PET-OMat, first guess at the structure, which DFT may not use (32 atoms): 15 s on 4 vCPUs (Intel Xeon).", "r²SCAN single point, 2 runs (32 atoms): 21 s (72 k-points) and 24 s (3×3×3 k-mesh, spin-polarised) on 16 vCPUs (AMD EPYC).", "r²SCAN relaxation (32 atoms, 3×3×3 k-mesh, 8 steps): 30 s on 16 vCPUs (AMD EPYC).", "r²SCAN single point with band energies, 2 runs (32 atoms, 3×3×3 k-mesh): 22 s (bands at 21 k-points) and 43 s (bands at 55 k-points) on 16 vCPUs (AMD EPYC).", "Together these used 38 vCPU-minutes."]}}